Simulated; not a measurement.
{"formula": "Ta4W3Mo", "space_group": "Pmmm", "property": "relaxed structure and formation energy", "method": {"name": "r²SCAN", "program": "dft", "known_error": "On alloys and other crystals with few anions or none in our tests, it missed measured formation enthalpies by 0.05 eV per atom and volumes by 1.5% on average. Its competing phases and elements may have used one too. Put on one zero, their energies agreed within 0.13 meV per atom in nine of ten, but about one magnetic run in fifty ended in another state."}, "notes": ["A learned potential took the relaxation's first steps, and DFT finished it. No distortion of lower symmetry was looked for, except any that an order of spins or orbitals brings, so the crystal may be unstable against one.", "The values with spin–orbit coupling rest on a further run, with no atom moved. All the others leave it out.", "The hull is built from a list of measured and predicted phases of these elements, in the same method. Most of those were relaxed by a learned potential and then loosely by DFT, which in a few left the potential's cell as it was.", "In our tests the cohesive energies of 22 transition metals missed by 0.4 eV per atom on average, and a compound carries its elements' errors in proportion.", "The states at the Fermi level are averaged over about 0.1 eV.", "A label such as Ta1 counts that element's sites, in the structure's order.", "The formation energy is relative to bcc Ta, bcc W and bcc Mo.", "Our list of phases has no other structure of this formula, so none was compared."], "structure": {"cell": {"a": 3.231, "b": 4.558, "c": 9.11}, "sites": [["Ta", "1a", 0, 0, 0], ["Ta", "1c", 0, 0, 0.5], ["Ta", "2r", 0, 0.5, 0.2511], ["W", "1f", 0.5, 0.5, 0], ["W", "2s", 0.5, 0, 0.2493], ["Mo", "1h", 0.5, 0.5, 0.5]], "relaxed_in": "r²SCAN", "before_relaxation": {"source": "a calculated one from the Alexandria database", "space_group": "Pmmm", "cell": {"a": 3.245, "b": 4.576, "c": 9.148}, "sites": [["Ta", "1a", 0, 0, 0], ["Ta", "1c", 0, 0, 0.5], ["Ta", "2r", 0, 0.5, 0.251], ["W", "1f", 0.5, 0.5, 0], ["W", "2s", 0.5, 0, 0.2496], ["Mo", "1h", 0.5, 0.5, 0.5]]}}, "values": {"formation_energy_eV_per_atom": -0.122, "energy_above_hull_meV_per_atom": 12, "cohesive_energy_eV_per_atom": 7.79, "band_gap_eV": 0.0, "states_at_fermi_level_per_eV_per_atom": 0.78, "unenhanced_sommerfeld_coefficient_mJ_per_K2_per_mol_of_atoms": 1.83, "density_g_per_cm3": 16.98, "volume_Å3_per_atom": 16.77, "magnetic_order": "none", "formation_energy_with_spin_orbit_eV_per_atom": -0.122, "band_gap_with_spin_orbit_eV": 0.0, "states_at_fermi_level_with_spin_orbit_per_eV_per_atom": 0.78, "dimensions_of_bonding": 3, "is_polar": false, "nearest_neighbours_Å": {"Ta–Mo": 2.78, "Ta–W": 2.79}, "neighbours": {"Ta1": "8 W at 2.79 Å and 6 Ta at 3.23 Å", "Ta2": "4 Mo at 2.79 Å, 4 W at 2.80 Å and 6 Ta (4 at 3.21 and 2 at 3.23 Å)", "Ta3": "2 Mo at 2.78 Å, 6 W (4 at 2.79 and 2 at 2.80 Å) and 6 Ta (2 at 3.21 and 4 at 3.23 Å)", "W1": "8 Ta (4 at 2.79 and 4 at 2.80 Å) and 6 W (4 at 3.22 and 2 at 3.23 Å)", "W2": "8 Ta (6 at 2.79 and 2 at 2.80 Å), 4 W (2 at 3.22 and 2 at 3.23 Å) and 2 Mo at 3.23 Å", "Mo": "8 Ta (4 at 2.78 and 4 at 2.79 Å), 4 W at 3.23 Å and 2 Mo at 3.23 Å"}, "lowest_mixture_of_other_formulas": [{"formula": "Ta4W4Mo", "space_group": "P-3m1", "share_of_atoms": 0.562, "formation_energy_eV_per_atom": -0.137, "structure_is_from": "our own calculations"}, {"formula": "Ta3WMo", "space_group": "C2/m", "share_of_atoms": 0.312, "formation_energy_eV_per_atom": -0.139, "structure_is_from": "Alexandria"}, {"formula": "TaW", "space_group": "Imma", "share_of_atoms": 0.125, "formation_energy_eV_per_atom": -0.107, "structure_is_from": "OQMD"}], "energy_above_that_mixture_meV_per_atom": 12}, "notes_on_the_results": {"notes": ["The relaxed crystal is itself among the listed phases, one from Alexandria.", "No lower state came from starting with parallel or opposed spins."]}, "run_times": {"relaxation_and_ground_state": ["The learned potential PET-MAD, first guess at the structure, which DFT may not use (8 atoms): 13 s on 4 vCPUs (Intel Xeon).", "r²SCAN single point, 14 runs (8 atoms): from 10 s (240 k-points, light settings) to 28 s (240 k-points, spin-polarised, light settings) on 4 vCPUs (AMD EPYC), summing to 4.3 min.", "r²SCAN relaxation, 2 runs (8 atoms): 12 s (640 k-points, 4 steps) and 13 s (288 k-points, 6 steps) on 16 vCPUs (AMD EPYC).", "r²SCAN single point with band energies (8 atoms, 324 k-points, bands at 269 k-points): 10 s on 16 vCPUs (AMD EPYC).", "r²SCAN single point with density of states (8 atoms, 180 k-points, 1,440-point k-mesh for the density of states): 11 s on 16 vCPUs (AMD EPYC).", "r²SCAN+SOC single point with density of states (8 atoms, 180 k-points, 1,440-point k-mesh for the density of states): 33 s on 16 vCPUs (AMD EPYC).", "Together these used 39 vCPU-minutes."]}}